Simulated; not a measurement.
{"step": "Ti(CH3CH(CH3)O)* + H* → Ti* + CH3CH(CH3)OH*", "face": "C49-TiSi₂(021)", "about": "Part of a network of reactions for the thermal atomic layer deposition of TiSi2 on itself. The slab was cut from the crystal at rev-vdW-DF2's lattice (a = 3.537, b = 13.585, c = 3.572 Å), and is 8.6 Å thick, with its lowest 56% of atoms held and Si outermost. In rev-vdW-DF2 it had the lowest surface energy, by only 0.1%, of 34 endings of 9 low-index faces that aren't polar, each in its smallest cell, at chemical potentials midway between those of the film's equilibria with its two neighbouring solids. In rev-vdW-DF2's tests of this slab with Cl, CO and an adatom, a finer k-mesh than the energies' moved an energy of adsorption by up to 0.010 eV (0.7%), a wider cell (where the site was the same) by 0.01 eV (0.8%), and more held layers by 0.04 eV (3.3%), where the percentages are of those energies' mean size. By rev-vdW-DF2's static energies this ending would take up more Si even at the film's Si-poor limit, so a lone fragment here binds to a face that would probably be partly covered. The solid TiSi2 of a cycle's reactions is the usual form, against which this one's static energy is -0.015 eV an atom in rev-vdW-DF2. The film is taken to be this form of the crystal, though it may grow in another, or be amorphous.", "method": "Plane-wave PAW DFT in our DFT code. rev-vdW-DF2 made the structures and vibrations, from starts that learned potentials proposed, and r²SCAN+rVV10, optB88-vdW and RPBE are single points on those structures. optB88-vdW is close kin to rev-vdW-DF2, so their agreement shows little, and RPBE has no dispersion, so it binds large fragments too weakly. A star marks what is adsorbed. Each fragment is alone in its cell on a clean face, where a film that grows is crowded and rough. Energies are electronic, with no zero-point energy unless they say so. The slab is Ti30Si60, with its lowest 50 atoms held, in a cell of 1.36 nm² by 27.5 Å, with a dipole correction. Its k-mesh is 2×2 shifted for structures and 3×3 for energies, which are extrapolated from a Gaussian smearing of 0.2 eV. Each energy had a search for lower electronic states. rev-vdW-DF2's also tested for a magnet, and the other methods have spin only where it found one. Wavenumbers are with the slab held still, so by the reduced mass the stretch of a bond to one of its atoms is too low, by up to about half where that atom is much the lighter. Reactants and products are each at their lowest found, and apart, from runs that aren't among those timed here. Atoms count as bonded within 1.22 times the sum of their covalent radii plus 0.1 Å, and hollows of different stacking aren't told apart.", "search": "The learned potential PET-MAD began 36 scans and 80 guesses with the bonds half made, and refined the lowest, which it also tried at 24 other places. Another learned potential climbed from 32 copies of the lowest tops. DFT tried 2 of the lowest paths, and a lower one may exist. Moves between sites and conformers are taken to be faster than the step. One calculator jumped between all these structures, which is the likely cause of any warning on its trajectory's energy.", "known_errors": ["Against 15 barriers of small molecules on Ru, Rh, Ir and NiAl, derived from measurements (three are those of functionals that match molecular beams, one of them RPBE), the mean absolute error was 0.41 eV (46% of the mean size) in rev-vdW-DF2, 0.50 (55%) in r²SCAN+rVV10, 0.35 (39%) in optB88-vdW and 0.16 (18%) in RPBE. On average rev-vdW-DF2 put the 7 from the gas 0.56 eV (77%) too low, the 5 splittings on the surface 0.29 eV (31%) too low and the 3 recombinations 0.28 eV (22%) too high. In rev-vdW-DF2, 29 differences between them of over 0.2 eV (0.87 on average) were 58% off, and 86% had the right sign. So rev-vdW-DF2 missed our pass mark (0.2 eV and 25%, with differences under 50% off and 85% right in sign). RPBE met it. Trends between faces are barely tested. No measured case had a halogen, a precursor or a large ligand, or was on Mo or a silicide.", "In all 26 whole reactions that were checked against tabulated enthalpies (of metal halides, carbonyls and RuO₄), all four methods put the way from the gaseous precursor to the film too far uphill, by a mean 1.6 to 1.9 eV a molecule (47% to 57% of the mean size). Their spread doesn't show this error, and how it's shared among the steps is unknown.", "A random 162 steps were searched again on PET-MAD alone, about three times as hard and from another seed. In rev-vdW-DF2 its top was over 0.1 eV lower (about 14% of a typical barrier) in 24, and that much higher in 11. Only 10 of the lower ones were converged saddles that lead to the products, and those were at most 0.5 eV lower.", "As a test of the program alone, VASP made r²SCAN+rVV10 single points on the same structures for 1099 steps of smaller fragments without spin. Its barriers differed from our DFT code's by a mean 0.004 eV (0.6% of their mean size), and by at most 0.03."], "outcome": "On the lowest proposed path DFT couldn't converge this step's saddle, so the barrier is only an estimate, which may be too high or too low. The top is no stationary point: DFT relaxed it with its reacting coordinates held where PET-MAD's path was highest, and with springs on any other bond within the adsorbate that was about to part. Its distances from the slab were held too, as a first relaxation slid away from that point or was otherwise unsound. ", "reaction_energy_eV": {"rev-vdW-DF2": 1.91, "r²SCAN+rVV10": 2.0, "optB88-vdW": 1.97, "RPBE": 1.88, "range": "0.12 eV, 6% of their mean size (0.09 eV without RPBE)", "signs": "agree"}, "in_rev-vdW-DF2": {"apart": {"Ti(CH3CH(CH3)O)*": "Ti to 4 Si and 2 Ti", "H*": "H to 1 Si", "Ti*": "Ti to 4 Si and 2 Ti", "CH3CH(CH3)OH*": "O to 1 Si"}, "at_the_top": {"bonds_to_the_slab_Å": {"Ti1–Si(s)": [2.46, 2.47, 2.53, 2.81], "Ti1–Ti(s)": [2.76, 2.79]}, "own_bonds_Å": {"C2–C6": 1.53, "C6–C8": 1.52, "C6–O12": 1.45}, "bader_charge_e": 0.93, "bader_charges_e": {"Ti1": 0.96, "C2": -0.01, "C6": 0.47, "C8": 0.03, "O12": -1.08}, "work_function_eV": {"clean": 4.95, "with_it": 3.89}, "d_band_centre_of_the_bonded_atoms_when_clean_eV": 1.01, "largest_move_of_a_slab_atom_Å": 0.18, "wavenumbers_cm-1": "73i 29 38 82 97 111 183 201 224 232 241 259 353 415 482 784 898 920 932 1043 1102 1164 1216 1310 1321 1345 1368 1409 1427 1435 1448 2793 2901 2943 2975 3013 3017 3032 3677"}}, "run_times": ["a search for a fragment's poses with the learned potential PET-MAD (102 atoms): 713 s on 16 vCPUs (AMD EPYC).", "a search for a step's saddles with the learned potential PET-MAD (103 atoms): 5,271 s on 16 vCPUs (Intel Xeon).", "rev-vdW-DF2 search for a saddle and its ends in our DFT code, with the learned potential PET-MAD choosing the steps, 2 runs (103 atoms): 2,911 to 3,954 s each on 16 vCPUs (AMD EPYC, Intel Xeon).", "rev-vdW-DF2 relaxation of a slab in our DFT code (90 atoms): 52 s on 16 vCPUs (Intel Xeon).", "rev-vdW-DF2 single point on a slab in our DFT code, with a search for lower electronic states, 3 runs (90 to 103 atoms): 22 to 445 s each on 16 vCPUs (AMD EPYC).", "r²SCAN+rVV10 single point on a slab in our DFT code, with a search for lower electronic states, 2 runs (90 to 103 atoms): 124 to 233 s each on 16 vCPUs (AMD EPYC, Intel Xeon).", "optB88-vdW single point on a slab in our DFT code, with a search for lower electronic states, 2 runs (90 to 103 atoms): 65 to 68 s each on 16 vCPUs (AMD EPYC, Intel Xeon).", "RPBE single point on a slab in our DFT code, with a search for lower electronic states, 2 runs (90 to 103 atoms): 38 to 240 s each on 16 vCPUs (AMD EPYC, Intel Xeon).", "searches for saddles and their ends with a learned potential, and not DFT (103 atoms): 20 s on one shared H100.", "rev-vdW-DF2 relaxation of a held top in our DFT code, with the learned potential PET-MAD choosing the steps (103 atoms): 188 s on 16 vCPUs (Intel Xeon).", "rev-vdW-DF2 force constants of an adsorbate by finite differences in our DFT code, 3 runs (103 atoms): 450 to 839 s each on 16 vCPUs (AMD EPYC, Intel Xeon)."]}